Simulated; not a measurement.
{"formula": "Cu3In2GaSe6", "space_group": "C2", "property": "point defect", "of": {"defect": "Se vacancy", "site": ["Se", "4c", 0.2306, 0.3798, 0.4897]}, "method": {"name": "HSE06 supercell at one k-point, with the atoms held where r²SCAN left them after a search in PBEsol, and corrected for its size", "program": "VASP 6.6.1, with our DFT code for the band gap and the permittivities, and pydefect 0.10.1 for the correction", "known_error": "Seven anion vacancies' levels were 0.5 eV from measured ones on average."}, "notes": ["The remaining notes are on the crystal's structure and ground state.", "r²SCAN puts Cu's and Ag's filled d levels too high, so such a compound's gap is typically 0.6 to 1.1 eV too narrow, and can close."], "values": {"host_band_gap_eV": 0.95, "stable_charges": [0], "transition_levels": []}, "structure": {"cell": {"a": 8.107, "b": 11.491, "c": 12.828, "beta": 108.41}, "sites": [["Cu", "2a", 0, 0, 0], ["Cu", "2b", 0, 0.2508, 0.5], ["Cu", "4c", 0.1661, 0.502, 0.3288], ["Cu", "4c", 0.1717, 0.7517, 0.8412], ["In", "2a", 0, 0.501, 0], ["In", "2b", 0, 0.7516, 0.5], ["In", "4c", 0.1656, 1.0014, 0.3295], ["Ga", "4c", 0.1659, 0.2509, 0.8318], ["Se", "4c", 0.0745, 0.6287, 0.6802], ["Se", "4c", 0.0765, 0.8686, 0.1552], ["Se", "4c", 0.089, 0.3692, 0.1752], ["Se", "4c", 0.0968, 0.1321, 0.6652], ["Se", "4c", 0.2306, 0.3798, 0.4897], ["Se", "4c", 0.2326, 0.1303, -0.0034]], "relaxed_in": "r²SCAN", "starting_structure": "a calculated one from the Materials Project"}, "ground_state": {"method": "r²SCAN", "program": "our DFT code", "energy_above_hull_meV_per_atom": 4, "magnetic_order": "none"}, "notes_on_the_results": {"notes": ["Charges from +2 to −2 were calculated, in a supercell of 72 atoms whose images lie 11.5 Å apart. There, at one mean-value k-point, away from Γ, VASP relaxed 15 defect structures with PBEsol, and then, with r²SCAN, the best at each charge that the defect held. A relaxation stops, often at its first step in the second functional, once it is predicted to gain under 4 meV more in the first or 8 meV in the second, and that gain is counted. One that runs out of steps may have up to 50 meV left. The size correction (after Kumagai and Oba) uses a static permittivity of 11.7 to 12.3 by axis, from our DFT code's perturbation theory with r²SCAN. That functional gives this crystal a direct gap of only 0.20 eV, so the permittivity is a rough one, from a coarse k-mesh that avoids the points of high symmetry. Of three sites it is on the one that is lowest at a charge of +2, by 0.35 and 0.57 eV in PBEsol. Its other charges were started only there, and on another site its levels may differ. Of the six sites that Se has, only three were calculated.", "VASP then ran HSE06 on two of the defect's structures and on the perfect cell, with the atoms held. Those are the states that were stable in r²SCAN or might become so, and the hybrid hasn't tested any other charge. The valence-band top is the perfect cell's highest level, moved by r²SCAN's step from its k-point to the true top, and the gap of 1.0 eV is HSE06's by our DFT code.", "The defect is neutral at every Fermi level, with no level found in the gap. No positive state was found to be stable in the gap. No negative state was found to be stable in the gap.", "Counting from the valence-band top, the study from r²SCAN's energies, in the same gap, has no level in the gap.", "At a charge of 0, its 2 nearest Cu (at first 2.42 Å away) move about 0.55 Å outwards, and its 2 nearest In (at first 2.61 Å away) move about 0.5 Å inwards."]}, "run_times": {"this_property": ["Our DFT code, r²SCAN single point (24 atoms, 18 k-points): 31 s on 4 vCPUs (AMD EPYC).", "Our DFT code, HSE06 single point, 2 runs (24 atoms, 30 k-points): 5.0 to 5.2 min each on 32 vCPUs (AMD EPYC).", "Our DFT code, HSE06 single point with band energies (24 atoms, 30 k-points, bands at 5 k-points): 8.4 min on 32 vCPUs (AMD EPYC).", "Our DFT code, r²SCAN single point with band energies (24 atoms, 45 k-points, bands at 4 k-points): 22 s on 16 vCPUs (AMD EPYC).", "Our DFT code, r²SCAN DFPT permittivity and Born charges with their ground state (24 atoms, 18 k-points): 20 min on 16 vCPUs (AMD EPYC).", "Our DFT code, r²SCAN DFPT Γ-point phonons with their ground state (24 atoms, 18 k-points): 3.8 min on 16 vCPUs (AMD EPYC).", "pydefect, finite-size charge corrections, 14 runs: 2 to 4 s each on 4 vCPUs (AMD EPYC), summing to 30 s.", "Its runs, timed or not, include those on the perfect crystal, and the semilocal search for the defect's structures."]}}